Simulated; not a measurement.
{"formula": "Y3CuSnSe7", "space_group": "P6_3", "property": "Mössbauer parameters", "of": {"nucleus": "119Sn"}, "method": {"name": "r²SCAN", "program": "dft", "known_error": "In our tests its isomer shifts missed 27 measured ones by 0.12 mm/s on average, and its splittings were typically a quarter off, and too large for tin(II)."}, "notes": ["The parameters are for atoms at rest. Velocities are for the γ ray of 23.87 keV. The splitting has the sign of eQVzz, for the excited level's tabulated quadrupole moment Q of −132 mb (Stone, IAEA, INDC(NDS)-0833, 2021).", "The isomer shift is against CaSnO₃ or SnO₂, from the density at the nucleus by a straight line that is fitted to the measured shifts of 27 sites. How well it ranks similar crystals hasn't been tested.", "Spin–orbit coupling is left out, which can move the gradients at and beside Sn. In our tests it moved some heavy elements' by next to nothing, and Bi's in Bi₂Se₃ by over half.", "The remaining notes are on the crystal's structure and ground state.", "r²SCAN puts Cu's and Ag's filled d levels too high, so such a compound's gap is typically 0.6 to 1.1 eV too narrow, and can close."], "structure": {"cell": {"a": 10.2, "c": 6.519}, "sites": [["Y", "6c", 0.1545, 0.3584, 0], ["Cu", "2a", 0, 0, 0.3942], ["Sn", "2b", "1/3", "2/3", 0.5707], ["Se", "2b", "1/3", "2/3", 0.1831], ["Se", "6c", 0.0802, 0.5585, 0.7513], ["Se", "6c", 0.1183, 0.2631, 0.4216]], "relaxed_in": "r²SCAN", "starting_structure": "a calculated one from the Materials Project"}, "values": {"sites": {"Sn": {"isomer_shift_mm_per_s": 1.65, "quadrupole_splitting_mm_per_s": 0.17, "Vzz_1e21_V_per_m2": -2.08, "asymmetry": 0, "Vzz_axis": "along c (towards a neighbouring Se)"}}}, "ground_state": {"method": "r²SCAN", "program": "dft", "energy_above_hull_meV_per_atom": 31, "magnetic_order": "none"}, "notes_on_the_results": {"notes": ["By Löwdin's projections, Sn's valence shell holds 1.26 s and 2.06 p electrons, of which the p orbital along the axis of Vzz holds 0.70 electrons, and the two across it 0.68 each on average. These counts move charge from anions to cations, so they compare only between sites with like neighbours, and to about 0.03 electron. In our tests an imbalance of under 0.2 electron followed the gradient poorly. In a few test crystals an s electron was worth about +3.6 mm/s of shift, and a p electron −0.4."]}, "run_times": {"this_property": ["r²SCAN single point with electric field gradients (24 atoms, 96 k-points): 55 s on 16 vCPUs (Intel Xeon).", "r²SCAN single point (24 atoms, 96 k-points): 19 s on 16 vCPUs (AMD EPYC).", "Together these used 20 vCPU-minutes."]}}